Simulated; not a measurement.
{"conductor": "Ti (hcp)", "space_group": "P6_3/mmc (194)", "shape": "a free-standing (0001) film", "atoms_in_the_bare_cut's_repeat": "Ti17", "nominal_thickness_nm_at_r²SCAN's_lattice": 3.94, "series": ["The (0001) films of Ti (hcp)"], "about": "The ballistic conductance counts the channels that are open along the current, with the atoms at rest. It's the most that this perfect periodic structure could pass, with ideal contacts, and isn't a resistivity: a real line conducts far less once it's longer than a mean free path, and roughness can scatter its surface's states most.", "method": "Plane-wave PAW DFT in VASP, in r²SCAN, PBEsol and RPBE, at 450 eV, with the datasets Ti_pv, about 15 Å of vacuum and no dipole correction. The structure is r²SCAN's, and in PBEsol and RPBE it's scaled evenly to that method's own bulk volume, without being relaxed again. The self-consistent run, which gives the work function, has a Gaussian smearing of 0.06 eV, and k-points that span 70 Å or more. In its fixed potential we took the bands and their slopes at 102 k-points in r²SCAN. Our own script then continued each level linearly across its cell of that mesh, found the chemical potential at 300 K, and averaged the number of open channels over the electrons' energies. The bulk's values are calculated likewise, along the same direction. The nominal thickness is that of a layer that holds the conductor's atoms at the bulk's mean volume for an atom. The excess energy is at 0 K, over as much of the bulk crystal as its atoms make. 1 fΩ m² is 10⁻¹⁵ Ω m², and one quantum is 77.5 µS.", "structure_found_by": "It's a flat cut through the crystal. It keeps r²SCAN's bulk lattice along its plane, in the shortest repeat. PBEsol relaxed all its atoms, both as cut and from a shaken start with no symmetry. The shaken one ended no lower, to within 6 meV, so r²SCAN then relaxed the other. Longer repeats and other packings weren't searched, so it needn't be the lowest form, and a real film might reconstruct or break up. r²SCAN's relaxation has 0.1 eV of smearing, and k-points that span 40 Å or more. With those it also tried a start with parallel moments and one with mixed signs. The cell is 0.204 eV lower with moments, so it was relaxed again with them, and the other methods start from those. Each method's final run also started from larger moments, whose state is taken, with no further relaxation, if it's over 3 meV lower. Another magnetic order may be lower still.", "tests": "Our sums gave free electrons' exact conductance within 1% in one, two and three dimensions, but they can miscount at a node or a small gap, usually upwards, unless the mesh there is very fine. Several metals' bulk conductances are within about 1% of those that a second code, our DFT code, gave by another method, and CoSi's and CuAl2's within 3%. A finer mesh moved most tested bulks' by at most about 1%. In seven films, of Cu, Ru, Mo, NiAl, MoP, CoSi and NbAs, a cutoff of 600 eV, 5 Å more vacuum, denser k-points or a finer mesh for the bands moved r²SCAN's conductance by at most 1.1%, its excess energy by 0.4% and its work function by 0.03 eV (0.7%). ", "lab_check": "The conductance hasn't been checked against measurements. The work functions missed our check, on 24 clean faces of ten elements, in films of 1.5 nm or more, against Derry, Kern and Worth's recommended values (as arXiv:1902.07811 quotes them). On average r²SCAN's were 0.28 eV (5.9%) off, PBEsol's 0.20 eV (4.2%) and RPBE's 0.41 eV (8.7%), mostly too low, where our mark was 5%. Their changes between faces were 38 to 43% off, against a mark of 35%, though about 89% had the right sign.", "doubts": ["Some of these results are doubtful; see the notes after them."], "results": {"r²SCAN": {"ballistic_conductance_along": {"[11-20]": {"in_quanta_of_2e2_over_h_per_nm_of_width": 29.6, "per_area_of_the_cross_section_per_fOhm_m2": 0.582, "the_bulk's_per_fOhm_m2": 0.612, "over_the_bulk's": 0.951, "quanta_with_the_chemical_potential_shifted_by_eV": {"-0.2": 26.5, "-0.1": 27.3, "+0.1": 34.7, "+0.2": 45.1}, "percent_in_the_up_spin": 53, "conductivity_over_the_bulk's_if_all_states_had_one_lifetime": 0.889}, "[1-100]": {"in_quanta_of_2e2_over_h_per_nm_of_width": 29.0, "per_area_of_the_cross_section_per_fOhm_m2": 0.571, "the_bulk's_per_fOhm_m2": 0.595, "over_the_bulk's": 0.959, "quanta_with_the_chemical_potential_shifted_by_eV": {"-0.2": 26.1, "-0.1": 26.9, "+0.1": 33.6, "+0.2": 43.4}, "percent_in_the_up_spin": 53, "conductivity_over_the_bulk's_if_all_states_had_one_lifetime": 0.889}}, "density_of_states_at_the_chemical_potential_per_eV_and_atom_of_the_conductor": 0.796, "the_bulk's_density_of_states": 0.801, "work_function_eV": 3.98, "excess_energy_eV_per_atom": 0.109, "excess_energy_per_nominal_surface_J_m2": 1.98, "moments_in_the_atoms'_spheres_muB": {"least": -0.28, "most": 0.91, "sum": 1.4}}, "PBEsol": {"lengths_scaled_by": 0.9885, "ballistic_conductance_along": {"[11-20]": {"in_quanta_of_2e2_over_h_per_nm_of_width": 35.9, "per_area_of_the_cross_section_per_fOhm_m2": 0.714, "the_bulk's_per_fOhm_m2": 0.653, "over_the_bulk's": 1.09, "quanta_with_the_chemical_potential_shifted_by_eV": {"-0.2": 32.9, "-0.1": 34.3, "+0.1": 42.0, "+0.2": 54.1}, "conductivity_over_the_bulk's_if_all_states_had_one_lifetime": 0.946}, "[1-100]": {"in_quanta_of_2e2_over_h_per_nm_of_width": 35.0, "per_area_of_the_cross_section_per_fOhm_m2": 0.695, "the_bulk's_per_fOhm_m2": 0.63, "over_the_bulk's": 1.1, "quanta_with_the_chemical_potential_shifted_by_eV": {"-0.2": 32.3, "-0.1": 33.5, "+0.1": 40.7, "+0.2": 52.4}, "conductivity_over_the_bulk's_if_all_states_had_one_lifetime": 0.946}}, "density_of_states_at_the_chemical_potential_per_eV_and_atom_of_the_conductor": 1.08, "the_bulk's_density_of_states": 0.924, "work_function_eV": 4.53, "excess_energy_eV_per_atom": 0.116, "excess_energy_per_nominal_surface_J_m2": 2.17, "moments_in_the_atoms'_spheres_muB": "none", "another_state_of_the_spins": {"from": "larger starting moments", "moments_muB": {"least": -0.06, "most": 0.26, "sum": 0.4}}}, "RPBE": {"lengths_scaled_by": 1.0106, "ballistic_conductance_along": {"[11-20]": {"in_quanta_of_2e2_over_h_per_nm_of_width": 31.0, "per_area_of_the_cross_section_per_fOhm_m2": 0.603, "the_bulk's_per_fOhm_m2": 0.62, "over_the_bulk's": 0.973, "quanta_with_the_chemical_potential_shifted_by_eV": {"-0.2": 28.9, "-0.1": 28.3, "+0.1": 38.9, "+0.2": 52.2}, "percent_in_the_up_spin": 51, "conductivity_over_the_bulk's_if_all_states_had_one_lifetime": 0.883}, "[1-100]": {"in_quanta_of_2e2_over_h_per_nm_of_width": 30.4, "per_area_of_the_cross_section_per_fOhm_m2": 0.592, "the_bulk's_per_fOhm_m2": 0.601, "over_the_bulk's": 0.984, "quanta_with_the_chemical_potential_shifted_by_eV": {"-0.2": 28.4, "-0.1": 27.9, "+0.1": 37.8, "+0.2": 50.3}, "percent_in_the_up_spin": 51, "conductivity_over_the_bulk's_if_all_states_had_one_lifetime": 0.883}}, "density_of_states_at_the_chemical_potential_per_eV_and_atom_of_the_conductor": 1.02, "the_bulk's_density_of_states": 0.956, "work_function_eV": 3.96, "excess_energy_eV_per_atom": 0.1, "excess_energy_per_nominal_surface_J_m2": 1.79, "moments_in_the_atoms'_spheres_muB": {"least": -0.14, "most": 0.71, "sum": 1.2}}}, "agreement_on_the_conductance_per_area": {"[11-20]": {"range_across_methods_as_percent_of_their_mean": 21, "it_is": "above the bulk's in some methods, and below it in others"}, "[1-100]": {"range_across_methods_as_percent_of_their_mean": 20, "it_is": "above the bulk's in some methods, and below it in others"}}, "inside_the_film": {"about": "In r²SCAN. The shares of the conductance along [11-20] weigh each state by its projections on the atoms' spheres, which favour d orbitals.", "layers": 17, "spacings_of_the_top_layers_in_the_bulk_and_here_A": [[2.319, 2.202], [2.319, 2.41], [2.319, 2.29]], "percent_of_the_conductance_by_layer_from_the_top": [["Ti", 5.7], ["Ti", 5.6], ["Ti", 6.1], ["Ti", 5.7], ["Ti", 6.2], ["Ti", 6.1], ["Ti", 5.9], ["Ti", 6.0], ["Ti", 6.1], ["Ti", 6.0], ["Ti", 5.9], ["Ti", 6.1], ["Ti", 6.1], ["Ti", 5.6], ["Ti", 6.0], ["Ti", 5.4], ["Ti", 5.5]], "surface_states": {"about": "States with over three quarters of their weight within 5 Å of the outermost atoms. We haven't tested which of them are topological.", "percent_of_the_conductance": 4, "percent_of_the_atoms_that_lie_there": 35}}, "structure_in_r²SCAN": {"repeat_A": [[2.9357, 0.0, 0.0], [1.4679, 2.5424, 0.0]], "currents'_directions": {"[11-20]": [1.0, 0.0, 0.0], "[1-100]": [0.0, -1.0, 0.0]}, "atoms_A": [["Ti", 1.468, 0.847, 7.55], ["Ti", 2.936, 1.695, 9.751], ["Ti", 1.468, 0.847, 12.161], ["Ti", 2.936, 1.695, 14.451], ["Ti", 1.468, 0.847, 16.774], ["Ti", 2.936, 1.695, 19.091], ["Ti", 1.468, 0.847, 21.408], ["Ti", 2.936, 1.695, 23.73], ["Ti", 1.468, 0.847, 26.05], ["Ti", 2.936, 1.695, 28.37], ["Ti", 1.468, 0.847, 30.692], ["Ti", 2.936, 1.695, 33.009], ["Ti", 1.468, 0.847, 35.326], ["Ti", 2.936, 1.695, 37.649], ["Ti", 1.468, 0.847, 39.939], ["Ti", 2.936, 1.695, 42.349], ["Ti", 1.468, 0.847, 44.55]], "their_moments_muB": [0.91, -0.28, 0.08, -0.03, 0.01, 0.0, 0.0, 0.0, 0.0, 0.0, 0.0, 0.0, 0.01, -0.03, 0.08, -0.28, 0.91]}, "notes_on_the_results": {"doubts": ["It has moments in r²SCAN, unlike the bulk in these runs. r²SCAN tends to overestimate a metal's moments, so they may be too large or spurious.", "The methods differ by over half on the largest moment, which is part of their spread.", "In PBEsol two starts ended in different states of the spins. "]}, "run_times": ["r²SCAN relaxation of a bulk crystal, in VASP, 2 runs (2 atoms): 20 to 37 s each on 16 vCPUs (Intel Xeon).", "r²SCAN bands of a bulk crystal, in VASP (2 atoms): 178 s on 16 vCPUs (AMD EPYC).", "PBEsol relaxation of a bulk crystal, in VASP, 2 runs (2 atoms): 11 to 24 s each on 16 vCPUs (AMD EPYC, Intel Xeon).", "PBEsol bands of a bulk crystal, in VASP (2 atoms): 70 s on 16 vCPUs (AMD EPYC).", "RPBE relaxation of a bulk crystal, in VASP, 2 runs (2 atoms): 8 to 22 s each on 16 vCPUs (AMD EPYC, Intel Xeon).", "RPBE bands of a bulk crystal, in VASP (2 atoms): 111 s on 16 vCPUs (Intel Xeon).", "PBEsol relaxation of a film, in VASP, 2 runs (17 atoms): 1,294 to 5,497 s each on 16 vCPUs (AMD EPYC, Intel Xeon).", "r²SCAN relaxation of a film, in VASP, 2 runs (17 atoms): 3,086 to 3,955 s each on 16 vCPUs (AMD EPYC).", "r²SCAN single point of a film, in VASP, 3 runs (17 atoms): 1,908 to 5,801 s each on 16 vCPUs (AMD EPYC, Intel Xeon).", "r²SCAN bands of a film, in VASP (17 atoms): 8,452 s on 16 vCPUs (AMD EPYC).", "r²SCAN single point of a bulk crystal, in VASP (2 atoms): 51 s on 16 vCPUs (AMD EPYC).", "PBEsol bands of a film, in VASP (17 atoms): 4,126 s on 16 vCPUs (AMD EPYC).", "PBEsol single point of a film, in VASP (17 atoms): 5,782 s on 16 vCPUs (Intel Xeon).", "PBEsol single point of a bulk crystal, in VASP (2 atoms): 40 s on 16 vCPUs (AMD EPYC).", "RPBE bands of a film, in VASP (17 atoms): 2,766 s on 16 vCPUs (Intel Xeon).", "RPBE single point of a film, in VASP (17 atoms): 1,348 s on 16 vCPUs (Intel Xeon).", "RPBE single point of a bulk crystal, in VASP (2 atoms): 32 s on 16 vCPUs (AMD EPYC)."]}